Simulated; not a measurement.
{"formula": "LaCuTa2O7Br", "space_group": "P4/mmm", "property": "relaxed structure and formation energy", "method": {"name": "r²SCAN+U (U = 3 eV on Cu)", "program": "dft", "known_error": "On oxides, oxysalts and halides of mono- and divalent Cu in our tests, each left out of the fit of its elements' energies, it missed measured formation enthalpies by 0.02 eV per atom on average. Its competing phases and elements may have used any of our builds. Put on one zero, their energies agreed within 0.13 meV per atom in nine of ten, but about one magnetic run in fifty ended in another state."}, "notes": ["A learned potential took the relaxation's first steps, and DFT finished it. No distortion of lower symmetry was looked for, except any that an order of spins or orbitals brings, so the crystal may be unstable against one.", "The values with spin–orbit coupling rest on a further run, with no atom moved and the spins started along c. All the others leave it out.", "The hull is built from a list of measured and predicted phases of these elements, in the same method. Most of those were relaxed by a learned potential and then loosely by DFT, which in a few left the potential's cell as it was.", "The energies of the metals with a U, and of O₂, F₂ and Cl₂, each have a shift that is fitted to measured formation enthalpies.", "A label such as O1 counts that element's sites, in the structure's order.", "Our list of phases has no other structure of this formula, so none was compared.", "The relaxed crystal is itself among the listed phases, one from the Materials Project.", "Its gap is called direct or indirect in the zone of the magnetic cell, which is twice as large as the crystal's primitive cell and folds its bands.", "In our tests on ten oxides and oxychlorides of divalent Cu, the gap in r²SCAN with a U missed measured ones by 0.4 eV on average, and was from 1.0 too narrow to 0.4 too wide.", "r²SCAN+U can choose the wrong magnetic order, or give one to a crystal that really has none."], "caution": "Some of these results are doubtful; see the notes after them.", "values": {"formation_energy_eV_per_atom": -2.837, "energy_above_hull_meV_per_atom": 45, "band_gap_eV": 1.0, "gap_is_direct": false, "least_direct_gap_eV": 1.02, "density_g_per_cm3": 7.06, "volume_Å3_per_atom": 14.81, "magnetic_order": "antiferromagnetic", "kind_of_order_is_decided_in_this_method": true, "net_moment_μB_per_formula_unit": 0.0, "formation_energy_with_spin_orbit_eV_per_atom": -2.834, "band_gap_with_spin_orbit_eV": 0.97, "dimensions_of_bonding": 3, "is_polar": false, "nearest_neighbours_Å": {"Ta–O": 1.78, "Cu–O": 1.84, "La–O": 2.66, "Cu–Br": 2.75}, "neighbours": {"La": "12 O (8 at 2.66 and 4 at 2.75 Å) [LaO₁₂ cuboctahedron]", "Cu": "2 O at 1.84 Å (180° apart) and 4 Br at 2.75 Å [CuO₂Br₄ octahedron]", "Ta": "6 O (1 at 1.78, 4 at 1.99 and 1 at 2.24 Å) [TaO₆ octahedron, uneven bonds, angles 78 to 102°]", "O1": "2 Ta at 2.24 Å (180° apart) and 4 La at 2.75 Å", "O2": "1 Ta at 1.78 Å and 1 Cu at 1.84 Å (Ta–O–Cu 180°)", "O3": "2 Ta at 1.99 Å (156° apart) and 2 La at 2.66 Å", "Br": "4 Cu at 2.75 Å"}, "shortest_distances_of_other_pairs_Å": {"La–Ta": 3.55, "Cu–Ta": 3.63, "La–La": 3.89, "Cu–Cu": 3.89, "Ta–Ta": 3.89}, "lowest_mixture_of_other_formulas": [{"formula": "LaTa3O9", "space_group": "P2_1/m", "share_of_atoms": 0.542, "formation_energy_eV_per_atom": -3.418, "structure_is_by_analogy": true}, {"formula": "LaTaO4", "space_group": "P2_1/c", "share_of_atoms": 0.25, "formation_energy_eV_per_atom": -3.62, "structure_is_from": "the Materials Project"}, {"formula": "CuBr2", "space_group": "C2/m", "share_of_atoms": 0.125, "formation_energy_eV_per_atom": -0.459, "structure_is_from": "the Materials Project"}, {"formula": "CuO", "space_group": "C2/c", "share_of_atoms": 0.083, "formation_energy_eV_per_atom": -0.813, "structure_is_from": "the Materials Project"}], "energy_above_that_mixture_meV_per_atom": 45}, "structure": {"cell": {"a": 3.893, "c": 11.732}, "sites": [["La", "1a", 0, 0, 0], ["Cu", "1d", 0.5, 0.5, 0.5], ["Ta", "2h", 0.5, 0.5, 0.1909], ["O", "1c", 0.5, 0.5, 0], ["O", "2h", 0.5, 0.5, 0.3427], ["O", "4i", 0, 0.5, 0.155], ["Br", "1b", 0, 0, 0.5]], "relaxed_in": "r²SCAN+U (U = 3 eV on Cu)", "before_relaxation": {"source": "a calculated one from the Materials Project", "space_group": "P4/mmm", "cell": {"a": 3.929, "c": 11.79}, "sites": [["La", "1a", 0, 0, 0], ["Cu", "1d", 0.5, 0.5, 0.5], ["Ta", "2h", 0.5, 0.5, 0.191], ["O", "1c", 0.5, 0.5, 0], ["O", "2h", 0.5, 0.5, 0.3437], ["O", "4i", 0, 0.5, 0.1555], ["Br", "1b", 0, 0, 0.5]]}}, "notes_on_the_results": {"notes": ["Through its 12 O, La shares faces with 4 La and 8 Ta, and corners with 4 La. Through its 2 O and 4 Br, Cu shares edges with 4 Cu, and corners with 4 Cu (Cu–Br–Cu 180°) and 2 Ta. Through its 6 O, Ta shares faces with 4 La, and corners with 1 Cu and 5 Ta (Ta–O–Ta 156 to 180°).", "The formation energy is relative to double hcp La, Cu's fitted energy, bcc Ta, O₂'s fitted energy and solid Br₂.", "Occupations of the d shells' natural orbitals, out of 1 for each spin, with U = 3 eV on Cu: Cu, majority 1.00, 0.99 × 3, 0.97 and minority 1.00 × 2, 0.99 × 2, 0.36.", "The electrons with a U may settle in several states, and this is the lowest that a search found in this cell."]}, "run_times": {"relaxation_and_ground_state": ["r²SCAN+U single point, 13 runs: from 11 s (12 atoms, 144 k-points, light settings) to 69 s (24 atoms, 72 k-points, spin-polarised, light settings) on 4 vCPUs (Intel Xeon), summing to 7.1 min.", "r²SCAN+U single point, 5 runs (spin-polarised): from 10 s (12 atoms, 486 k-points) to 73 s (24 atoms, 400 k-points) on 16 vCPUs (Intel Xeon), summing to 2.2 min.", "r²SCAN+U search for the lowest filling of the orbitals, 2 runs (spin-polarised, light settings): 36 s (12 atoms, 16 k-points) and 77 s (24 atoms, 12 k-points) on 4 vCPUs (Intel Xeon).", "r²SCAN+U relaxation, 2 runs (spin-polarised): 18 s (12 atoms, 200 k-points, 6 steps) and 87 s (24 atoms, 400 k-points, 5 steps) on 16 vCPUs (Intel Xeon).", "r²SCAN+U single point with band energies, 4 runs (24 atoms, spin-polarised): from 20 s (40 k-points, bands at 11 k-points) to 3.8 min (400 k-points, bands at 84 k-points) on 16 vCPUs (Intel Xeon), summing to 5.9 min.", "r²SCAN+U+SOC single point with band energies (24 atoms, 40 k-points, bands at 11 k-points): 63 s on 16 vCPUs (Intel Xeon).", "Together these used 3.5 vCPU-hours."]}}